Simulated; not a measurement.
{"formula": "La2(HPO3)3", "space_group": "Pnma", "property": "orbital make-up of the electronic states", "method": {"name": "r²SCAN, with Löwdin's projections of the states", "program": "our DFT code", "known_error": "In our tests on 61 crystals, our DFT code and VASP agreed within 0.05 eV on a centre and 1 point on a share nine times in ten, but another choice of orbitals often changes a share by 10 to 60% of itself, and typically moves a centre by 0.1 eV, or by 0.3 for an early metal's d and 0.7 for a metal's p."}, "notes": ["Our DFT code projects the states on free atoms' orbitals, made orthogonal by Löwdin's method, and our own script averages over energy, so counts and shares are approximate.", "A shell's centre is the mean energy of the middle 80% of its filled states, over all its element's atoms, and its marks are the means around their 10% and 90% points. Its count includes its share of the bonds, so a formally empty shell has one too.", "What a shell has below the lowest energy that is counted, as in the 2s bands of N, O and F, is left out, so its count can be short.", "Energies are from the valence-band top, and states are counted down to −12 eV. A shell may have gaps between its marks, so its centre is a mean and needn't be a level. Weight in a distant band can pull a mark far out, and the centre too.", "The shares of the highest filled and the lowest empty state are means over any states that are degenerate with them. Those within 0.3 eV can differ, since a flatter band nearby can outweigh that state.", "The rest of the states lies in shells that aren't named, such as most elements' outer s, or in no orbital, as between the atoms. Most metals' empty p shells aren't projected on, so their neighbours' counts and shares take in part of that weight.", "The d shell of La is wide enough to take in part of the neighbours' states, so its weight in the filled states can be too high.", "The f shell of La is empty in the free atom, so its count is mixed in from other states, and its weight in the filled states depends much on the projection.", "r²SCAN puts the empty f levels of La too low, so their share of the lowest empty states can be too high.", "The remaining notes are on the crystal's structure and ground state.", "The gap in r²SCAN is typically 20 to 30% too narrow, by our tests."], "structure": {"cell": {"a": 8.31, "b": 14.621, "c": 7.071}, "sites": [["La", "8d", 0.1999, 0.0731, 0.1513], ["H", "4c", 0.3787, 0.25, 0.5584], ["H", "8d", 0.1075, 0.1854, 0.732], ["P", "4c", 0.4662, 0.25, 0.3882], ["P", "8d", 0.0495, 0.1023, 0.6639], ["O", "4c", 0.1468, 0.25, 0.0709], ["O", "8d", 0.0667, 0.0316, 0.8266], ["O", "8d", 0.0733, 0.6606, 0.7872], ["O", "8d", 0.1253, 0.6128, 0.3888], ["O", "8d", 0.1622, 0.0716, 0.5042]], "relaxed_in": "r²SCAN", "starting_structure": "a measured one from the Crystallography Open Database"}, "values": {"filled_shells": {"La 5d": {"electrons_per_atom": 1.0, "centre_eV": -2.97, "lower_mark_eV": -5.6, "upper_mark_eV": -0.8}, "La 4f": {"electrons_per_atom": 0.2, "centre_eV": -1.93, "lower_mark_eV": -4.8, "upper_mark_eV": -0.4}, "H 1s": {"electrons_per_atom": 1.1, "centre_eV": -3.72, "lower_mark_eV": -7.8, "upper_mark_eV": -0.5}, "P 3p": {"electrons_per_atom": 1.4, "centre_eV": -4.82, "lower_mark_eV": -7.2, "upper_mark_eV": -3.0}, "O 2p": {"electrons_per_atom": 4.9, "centre_eV": -2.21, "lower_mark_eV": -5.1, "upper_mark_eV": -0.4}}, "shares_within_0.3_eV_of_the_valence_band_top_percent": {"O 2p": 87, "H 1s": 8, "La 5d": 1, "P 3p": 1, "La 4f": 1, "the rest": 3}, "shares_within_0.3_eV_of_the_conduction_band_bottom_percent": {"La 4f": 96, "La 5d": 2, "O 2p": 1, "the rest": 1}, "shares_of_the_highest_filled_state_percent": {"O 2p": 83, "H 1s": 11, "P 3p": 1, "La 5d": 1, "the rest": 3}, "shares_of_the_lowest_empty_state_percent": {"La 4f": 95, "La 5d": 2, "P 3p": 1, "the rest": 1}}, "ground_state": {"method": "r²SCAN", "program": "our DFT code", "energy_above_hull_meV_per_atom": 38, "magnetic_order": "none"}, "run_times": {"this_property": ["Our DFT code, r²SCAN single point with density of states (68 atoms, 36 k-points, 224-point k-mesh for the density of states): 2.4 min on 16 vCPUs (AMD EPYC)."]}}